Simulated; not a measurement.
{"fragment": "SiH3", "formula": "SiH3", "covered_by": "Cl*, 9 in the cell, or 7.8 a nm²", "face": "NiSi₂(111)", "about": "Part of a network of reactions for the thermal atomic layer deposition of NiSi2 on itself. The slab was cut from the crystal at rev-vdW-DF2's lattice (a = 5.437 Å), and is 10.9 Å thick, with its lowest 50% of atoms held and Si outermost. In rev-vdW-DF2 it had the lowest surface energy of 18 endings of 9 low-index faces that aren't polar, each in its smallest cell, at chemical potentials midway between those of the film's equilibria with its two neighbouring solids. In rev-vdW-DF2's tests of this slab with Cl, CO and an adatom, a finer k-mesh than the energies' moved an energy of adsorption by up to 0.02 eV (2.5%), a wider cell (where the site was the same) by 0.009 eV (1.1%), and more held layers by 0.01 eV (1.2%), where the percentages are of those energies' mean size.", "method": "Plane-wave PAW DFT in our DFT code. rev-vdW-DF2 made the structures and vibrations, from starts that learned potentials proposed, and r²SCAN+rVV10, optB88-vdW and RPBE are single points on those structures. optB88-vdW is close kin to rev-vdW-DF2, so their agreement shows little. RPBE has no dispersion, so it binds large fragments too weakly, to the slab and to each other. A star marks what is adsorbed. Energies are electronic, with no zero-point energy unless they say so. PET-MAD ran with D3 dispersion. The slab is Ni36Si72, with its lowest 54 atoms held, in a cell of 1.15 nm² by 27.5 Å, with a dipole correction. Its k-mesh is 2×2 shifted for structures and 3×3 shifted for energies, which are extrapolated from a Gaussian smearing of 0.2 eV. Each energy had a search for lower electronic states. rev-vdW-DF2's also tested for a magnet, and the other methods have spin only where it found one. In a bond or a structure the slab's atoms are marked (s) and the layer's (l), and z is from the slab's highest atom under the layer alone. Atoms count as bonded within 1.22 times the sum of their covalent radii plus 0.1 Å, and hollows of different stacking aren't told apart. Wavenumbers are with the slab held still, so by the reduced mass the stretch of a bond to one of its atoms is too low, by up to about half where that atom is much the lighter. The layer is held still too, so the stretch of a heavy atom's bond to one of its light atoms can be several times too low. The layer's copies are spectators, and whatever the equation names is added to them. Every structure has that same count, which stay whole on the slab but are arranged anew, and its energy is taken against the layer alone, as its own search arranged it, which needn't be the lowest way. What is added can squeeze the spectators into the rest of a small cell, which can cost more than on a wide face at this coverage. Only a metal atom that is added, bare or in a complex, may bond to spectators, and not if one of its ligands is their like. Any other bond to one counts as another species, and so as another step. Whether such a layer would form, or last at a process's temperature, isn't tested here.", "the_layer_alone_in_rev-vdW-DF2": {"copies_by_their_bonds": {"Cl to 1 Si": 9}}, "known_errors": ["Against 9 binding energies of H, O and small molecules on Ru, Rh and Ir, derived from measurements, the mean absolute error was 0.33 eV (29% of the mean size) in rev-vdW-DF2, 0.49 (43%) in r²SCAN+rVV10, 0.33 (29%) in optB88-vdW and 0.29 (25%) in RPBE. In rev-vdW-DF2, all of them were too strong. RPBE's error is mostly that of NH₃ and two alkanes, which it binds too weakly or not at all. In rev-vdW-DF2, 7 differences between them of over 0.2 eV (0.61 on average) were 25% off, and 100% had the right sign. So rev-vdW-DF2 missed our pass mark (0.2 eV and 25%, with differences under 50% off and 85% right in sign). Trends between faces are barely tested. No measured case had a halogen, a precursor or a large ligand, or was on Mo or a compound.", "That check is of clean faces. Among spectators only two values were checked, water's binding among O on Ru and CO's barrier to burning among O on Rh (with 0.44 of a layer, against the measured 0.5), and the mean absolute error was 0.18 eV (20% of the mean size) in rev-vdW-DF2, 0.33 (37%) in r²SCAN+rVV10, 0.18 (21%) in optB88-vdW and 0.27 (30%) in RPBE. These are too few for a pass.", "A lower arrangement may exist. A fragment that is no step's reactant has seldom had such a start.", "Of 161 random states and tops on covered faces, a search twice as long from another seed found one lower by over 0.1 eV for 29 (18%), by 1.12 eV at most, and only a higher one for 25. It found one for 1 of the 2 that had none.", "In 14 random cases with no spin in the narrower cells, VASP's r²SCAN+rVV10 gave the saddles' heights over their two ends within 0.008 eV of this program's on average (1.0% of their mean size), and 0.04 eV at worst."], "search": "The learned potential PET-MAD relaxed 65 starts, and then 32 changes to the lowest. Some were set aside, as a spectator rose out of contact with the slab (16 starts); it bonded to a spectator (1 start). Another learned potential relaxed the lowest again. DFT relaxed 3 of the proposed structures.", "reaction": "SiH4(g) → SiH3* + 0.5 H2(g)", "its_energy_eV": {"covered": {"rev-vdW-DF2": 0.73, "r²SCAN+rVV10": 0.77, "optB88-vdW": 0.73, "RPBE": 1.76, "range": "1.03 eV, 103% of their mean size (0.04 eV without RPBE)", "signs": "agree"}, "clean": {"rev-vdW-DF2": -0.65, "r²SCAN+rVV10": -0.75, "optB88-vdW": -0.67, "RPBE": -0.29}}, "rise_from_the_clean_face_eV": {"rev-vdW-DF2": 1.38, "r²SCAN+rVV10": 1.52, "optB88-vdW": 1.4, "RPBE": 2.05, "range": "0.67 eV, 42% of their mean size (0.14 eV without RPBE)", "signs": "agree"}, "in_rev-vdW-DF2": {"bonded": "Si to 1 Si", "bonded_on_the_clean_face": "Si to 1 Si", "bonds_to_the_slab_Å": {"Si1–Si(s)": [2.37]}, "own_bonds_Å": {"Si1–H2": 1.49, "Si1–H3": 1.49, "Si1–H4": 1.49}, "bader_charge_e": 0.29, "bader_charges_e": {"Si1": 2.17, "H2": -0.62, "H3": -0.63, "H4": -0.62}, "work_function_eV": {"the_layer_alone": 5.79, "with_it": 5.51}, "wavenumbers_cm-1": "110 128 171 265 469 473 789 896 899 2182 2209 2216", "to_the_nearest_spectators_Å": ["H2–Cl(l) 2.84", "H4–Cl(l) 2.99", "H3–Cl(l) 3.01"], "structure_Å": "Si1 0.00 0.00 2.36; H2 0.06 1.42 2.79; H3 1.23 -0.73 2.77; H4 -1.22 -0.67 2.87; Si(s) -0.06 -0.01 -0.02; Cl(l) 1.64 3.66 2.04; Cl(l) -4.03 -0.02 2.09; Cl(l) 3.78 -1.32 1.28"}, "notes_on_the_results": {"doubts": ["SiH3*, with the layer, moves an atom of the slab by about 1.03 Å, so it doesn't simply lie on the face as that was cut."]}, "run_times": ["a search for a fragment's layers with the learned potential PET-MAD (126 atoms): 3,204 s on 16 vCPUs (AMD EPYC).", "anneals by molecular dynamics, and relaxations with a learned potential, and not DFT (117 atoms): 28 s on one shared H100.", "relaxations with a learned potential, and not DFT, 2 runs (117 to 121 atoms): 1 s each on one shared H100.", "rev-vdW-DF2 relaxation of a slab in our DFT code, 5 runs (117 to 121 atoms): 75 to 250 s each on 16 vCPUs (AMD EPYC, Intel Xeon).", "rev-vdW-DF2 single point on a slab in our DFT code, with a search for lower electronic states, 3 runs (117 to 121 atoms): 46 to 485 s each on 16 vCPUs (AMD EPYC, Intel Xeon).", "a search for a fragment's poses with the learned potential PET-MAD (112 atoms): 227 s on 16 vCPUs (AMD EPYC).", "a search for a fragment's poses among spectators with the learned potential PET-MAD (121 atoms): 381 s on 16 vCPUs (AMD EPYC).", "r²SCAN+rVV10 single point on a slab in our DFT code, with a search for lower electronic states, 2 runs (117 to 121 atoms): 304 to 548 s each on 16 vCPUs (AMD EPYC, Intel Xeon).", "optB88-vdW single point on a slab in our DFT code, with a search for lower electronic states, 2 runs (117 to 121 atoms): 67 to 90 s each on 16 vCPUs (AMD EPYC).", "RPBE single point on a slab in our DFT code, with a search for lower electronic states, 2 runs (117 to 121 atoms): 68 to 89 s each on 16 vCPUs (AMD EPYC, Intel Xeon).", "rev-vdW-DF2 force constants of an adsorbate by finite differences in our DFT code (121 atoms): 380 s on 16 vCPUs (AMD EPYC)."]}